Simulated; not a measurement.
{"formula": "C16H12F3NO4", "space_group": "P-1", "property": "Bader charges", "method": {"name": "r²SCAN+rVV10, with Bader's analysis of the density", "program": "our DFT code", "known_error": "In our tests on over 100 crystals, our DFT code's and VASP's mean charges of an element differed by 0.01 e in the median, and by about 0.3 e at most, in perchlorates, where our DFT code's match a calculation with all the electrons."}, "notes": ["Sites are numbered by element in the order of the structure's list, and are given only where an element's atoms differ by 0.05 e or more.", "A Bader charge is not an oxidation state: in a salt it's usually smaller, and in an alloy it also counts how the atoms share the space.", "Our own script averages the atoms' charges, and gives any maximum of the density on a bond between two like atoms of a non-metal or metalloid to those atoms.", "The remaining notes are on the crystal's structure and ground state.", "In a crystal of molecules, the gap in r²SCAN+rVV10 was typically 35 to 45% narrower than by G₀W₀ in our tests."], "values": {"mean_charges_e": {"C": 0.39, "H": 0.18, "O": -1.25, "N": -1.38, "F": -0.68}, "charges_of_unlike_sites_e": {"C1": 0.02, "C2": 0.01, "C3": 0.47, "C4": -0.02, "C5": 0.01, "C6": -0.02, "C7": 0.02, "C8": -0.03, "C9": 0.0, "C10": 0.47, "C11": -0.01, "C12": 1.67, "C13": -0.03, "C14": 1.86, "C15": -0.03, "C16": 1.84, "H1": 0.07, "H2": 0.07, "H3": 0.08, "H4": 0.2, "H5": 0.55, "H6": 0.11, "H7": 0.12, "H8": 0.06, "H9": 0.14, "H10": 0.66, "H11": 0.07, "H12": 0.08}, "mean_basin_volumes_Å3": {"C": 9.4, "H": 5.0, "O": 16.9, "N": 12.7, "F": 14.8}}, "structure": {"cell": {"a": 6.994, "b": 8.404, "c": 12.387, "alpha": 78.86, "beta": 76.9, "gamma": 72.76}, "sites": [["C", "2i", 0.0043, 0.0178, 0.2684], ["C", "2i", 0.0514, 0.111, 0.1596], ["C", "2i", 0.0526, 0.7682, 0.4037], ["C", "2i", 0.0902, 0.3005, 0.9285], ["C", "2i", 0.1097, 0.8506, 0.2998], ["C", "2i", 0.125, 0.3808, 0.8207], ["C", "2i", 0.157, 0.9041, 0.6521], ["C", "2i", 0.1712, 0.0439, 0.0691], ["C", "2i", 0.2069, 0.1363, 0.958], ["C", "2i", 0.211, 0.9932, 0.5501], ["C", "2i", 0.2766, 0.3008, 0.7389], ["C", "2i", 0.2936, 0.3904, 0.6233], ["C", "2i", 0.3583, 0.057, 0.8753], ["C", "2i", 0.3671, 0.3652, 0.2845], ["C", "2i", 0.3937, 0.138, 0.767], ["C", "2i", 0.4275, 0.4191, 0.1565], ["H", "2i", 0.0238, 0.7557, 0.8476], ["H", "2i", 0.0321, 0.6366, 0.0106], ["H", "2i", 0.0328, 0.5057, 0.7962], ["H", "2i", 0.1309, 0.6415, 0.4335], ["H", "2i", 0.1539, 0.214, 0.4451], ["H", "2i", 0.2385, 0.7835, 0.2446], ["H", "2i", 0.2388, 0.7734, 0.6699], ["H", "2i", 0.2469, 0.9101, 0.0764], ["H", "2i", 0.3349, 0.9397, 0.4865], ["H", "2i", 0.4282, 0.3708, 0.4713], ["H", "2i", 0.4477, 0.9297, 0.8966], ["H", "2i", 0.5094, 0.0725, 0.7046], ["O", "2i", 0.1747, 0.525, 0.598], ["O", "2i", 0.2851, 0.2474, 0.3115], ["O", "2i", 0.4178, 0.4449, 0.3439], ["O", "2i", 0.4413, 0.3096, 0.5496], ["N", "2i", 0.1065, 0.1534, 0.5243], ["F", "2i", 0.3254, 0.3713, 0.0947], ["F", "2i", 0.3722, 0.653, 0.8771], ["F", "2i", 0.3997, 0.5861, 0.1294]], "relaxed_in": "r²SCAN+rVV10", "starting_structure": "a measured one from the Crystallography Open Database"}, "ground_state": {"method": "r²SCAN+rVV10", "program": "our DFT code", "energy_above_hull_meV_per_atom": 245, "magnetic_order": "none"}, "run_times": {"this_property": ["Our DFT code, r²SCAN+rVV10 single point with Bader charges (72 atoms, 72 k-points): 91 s on 16 vCPUs (Intel Xeon)."]}}